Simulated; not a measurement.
{"formula": "Co6O5F7", "space_group": "P1", "property": "orbital make-up of the electronic states", "method": {"name": "r²SCAN+U (U = 2.3 eV on Co), with Löwdin's projections of the states", "program": "our DFT code", "known_error": "In our tests on eleven compounds of Cr to Ni, VASP's U, which acts on other orbitals than our DFT code's, gave the d states 1 to 9 points more of the valence edge, in one made the lowest empty state another band's, and moved the d states' centre up by up to 0.4 eV and the anion's p down by up to 0.6 in the five where those were compared, while another choice of orbitals often changes a share by 10 to 60% of itself."}, "notes": ["Our DFT code projects the states on free atoms' orbitals, made orthogonal by Löwdin's method, and our own script averages over energy, so counts and shares are approximate.", "A shell's centre is the mean energy of the middle 80% of its filled states, over all its element's atoms, and its marks are the means around their 10% and 90% points. Its count includes its share of the bonds, so a formally empty shell has one too.", "What a shell has below the lowest energy that is counted, as in the 2s bands of N, O and F, is left out, so its count can be short.", "Energies are from the valence-band top, and states are counted down to −12 eV. A shell may have gaps between its marks, so its centre is a mean and needn't be a level. Weight in a distant band can pull a mark far out, and the centre too.", "The U lowers the filled states of the shell that it acts on and raises the empty ones, so these figures depend on its size.", "The shares of the highest filled and the lowest empty state are means over any states that are degenerate with them. Those within 0.3 eV can differ, since a flatter band nearby can outweigh that state.", "The rest of the states lies in shells that aren't named, such as most elements' outer s, or in no orbital, as between the atoms. Most metals' empty p shells aren't projected on, so their neighbours' counts and shares take in part of that weight.", "The remaining notes are on the crystal's structure and ground state.", "In our tests on five chlorides and bromides, the gap in r²SCAN with a U was up to 1.5 eV too narrow. We have tested no fluoride, whose gap may be several eV too narrow.", "r²SCAN+U can choose the wrong magnetic order, or give one to a crystal that really has none."], "caution": "The crystal's structure or ground state is in some doubt; see the notes after the results.", "structure": {"cell": {"a": 5.461, "b": 5.549, "c": 6.921, "alpha": 74.85, "beta": 73.85, "gamma": 71.9}, "sites": [["Co", "1a", 0, 0, 0], ["Co", "1a", 0.0194, -0.0139, 0.5099], ["Co", "1a", 0.3452, 0.3079, 0.6684], ["Co", "1a", 0.3737, 0.3004, 0.1727], ["Co", "1a", 0.6938, 0.6782, 0.3418], ["Co", "1a", 0.6977, 0.5971, 0.8181], ["O", "1a", 0.2639, 0.2135, 0.4644], ["O", "1a", 0.4526, 0.3922, 0.8747], ["O", "1a", 0.6628, 0.0164, 0.1656], ["O", "1a", 0.7939, 0.7439, 0.5377], ["O", "1a", 0.9989, 0.325, 0.8286], ["F", "1a", 0.0698, 0.607, 0.1677], ["F", "1a", 0.1309, 0.0667, 0.1991], ["F", "1a", 0.3279, 0.6797, 0.4973], ["F", "1a", 0.3933, 0.9169, 0.8424], ["F", "1a", 0.6088, 0.5471, 0.1368], ["F", "1a", 0.7053, 0.2911, 0.5046], ["F", "1a", 0.9262, 0.8489, 0.8141]], "relaxed_in": "r²SCAN+U (U = 2.3 eV on Co)", "starting_structure": "a calculated one from the Materials Project"}, "values": {"filled_shells": {"Co 3d": {"electrons_per_atom": 6.9, "centre_eV": -3.85, "lower_mark_eV": -7.0, "upper_mark_eV": -0.9}, "O 2p": {"electrons_per_atom": 5.0, "centre_eV": -2.91, "lower_mark_eV": -6.1, "upper_mark_eV": -0.7}, "F 2p": {"electrons_per_atom": 5.7, "centre_eV": -4.66, "lower_mark_eV": -6.8, "upper_mark_eV": -2.4}}, "shares_within_0.3_eV_of_the_valence_band_top_percent": {"Co 3d": 56, "O 2p": 35, "F 2p": 7, "the rest": 2}, "shares_within_0.3_eV_of_the_conduction_band_bottom_percent": {"Co 3d": 64, "O 2p": 28, "F 2p": 5, "the rest": 4}, "shares_of_the_highest_filled_state_percent": {"Co 3d": 50, "O 2p": 40, "F 2p": 7, "the rest": 3}, "shares_of_the_lowest_empty_state_percent": {"Co 3d": 49, "O 2p": 40, "F 2p": 4, "the rest": 7}, "other_spins_edge_below_the_valence_band_top_eV": 0.02, "other_spins_edge_above_the_conduction_band_bottom_eV": 0.04, "top_and_bottom_have_opposite_spins": false}, "ground_state": {"method": "r²SCAN+U", "program": "our DFT code", "energy_above_hull_meV_per_atom": 134, "magnetic_order": "ferrimagnetic", "kind_of_order_is_decided_in_this_method": false}, "notes_on_the_results": {"notes": ["The remaining notes are on the crystal's structure and ground state.", "Another structure of this formula, one from the Materials Project in space group P1 too but with its atoms arranged differently, lies 19 meV per atom below the crystal.", "The electrons with a U may settle in several states, and this is the lowest that a search found in this cell."]}, "run_times": {"this_property": ["Our DFT code, r²SCAN+U single point with density of states (18 atoms, 180 k-points, 1,089-point k-mesh for the density of states, spin-polarised): 4.9 min on 16 vCPUs (AMD EPYC)."]}}